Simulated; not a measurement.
{"formula": "Sr2InGa7", "space_group": "P-4m2", "property": "Bader charges", "method": {"name": "r²SCAN, with Bader's analysis of the density", "program": "our DFT code", "known_error": "In our tests on over 100 crystals, our DFT code's and VASP's mean charges of an element differed by 0.01 e in the median, and by about 0.3 e at most, in perchlorates, where our DFT code's match a calculation with all the electrons."}, "notes": ["Sites are numbered by element in the order of the structure's list, and are given only where an element's atoms differ by 0.05 e or more.", "A Bader charge is not an oxidation state: in a salt it's usually smaller, and in an alloy it also counts how the atoms share the space.", "Our own script averages the atoms' charges, and gives any maximum of the density on a bond between two like atoms of a non-metal or metalloid to those atoms.", "Electrons between the atoms, as in an electride, count as an atom's unless the density has a maximum there."], "values": {"mean_charges_e": {"Sr": 1.39, "In": -0.12, "Ga": -0.38}, "charges_of_unlike_sites_e": {"Ga1": -0.27, "Ga2": -0.26, "Ga3": -0.27, "Ga4": -0.43, "Ga5": -0.5}, "mean_basin_volumes_Å3": {"Sr": 19.8, "In": 24.8, "Ga": 22.1}}, "structure": {"cell": {"a": 4.496, "c": 10.843}, "sites": [["Sr", "2g", 0, 0.5, 0.258], ["In", "1a", 0, 0, 0], ["Ga", "1b", 0.5, 0.5, 0], ["Ga", "1c", 0.5, 0.5, 0.5], ["Ga", "1d", 0, 0, 0.5], ["Ga", "2g", 0, 0.5, 0.6275], ["Ga", "2g", 0, 0.5, 0.8582]], "relaxed_in": "r²SCAN", "starting_structure": "a calculated one from the Alexandria database"}, "ground_state": {"method": "r²SCAN", "program": "our DFT code", "energy_above_hull_meV_per_atom": 12, "magnetic_order": "none"}, "run_times": {"this_property": ["Our DFT code, r²SCAN single point with Bader charges (10 atoms, 384 k-points): 37 s on 4 vCPUs (AMD EPYC)."]}}